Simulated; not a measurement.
{"formula": "Hf2TaAg", "space_group": "P4/mmm", "property": "plasma frequency and Fermi velocity", "method": {"name": "r²SCAN", "program": "The DFT code and BoltzTraP2 26.3.1", "known_error": "In our tests on 28 metals, its plasma frequencies missed the measured ones by 13% in the median and were mostly too high, most of all in the magnets Fe and FeSn, at 1.7 and 2.6 times the measured."}, "notes": ["BoltzTraP2 interpolated the bands from 243 irreducible k-points. The sums over the Fermi surface are at 300 K, without spin–orbit coupling. The plasma frequency is Drude's, unscreened. All electrons are taken to have one mean free path λ, which isn't calculated. Correlations that make electrons heavier are left out."], "structure": {"cell": {"a": 3.151, "c": 8.021}, "sites": [["Hf", "2g", 0, 0, 0.2473], ["Ta", "1c", 0.5, 0.5, 0], ["Ag", "1d", 0.5, 0.5, 0.5]], "relaxed_in": "r²SCAN", "starting_structure": "a calculated one from the Alexandria database"}, "values": {"plasma_frequency_eV": 3.95, "rms_fermi_velocity_1e5_m_per_s": 4.33, "resistivity_times_mean_free_path_1e-16_ohm_m2": 14.6, "lowest_plasma_frequency_eV": 2.41, "highest_plasma_frequency_eV": 4.53, "resistivity_times_mean_free_path_along_best_axis_1e-16_ohm_m2": 11.4, "resistivity_times_mean_free_path_along_worst_axis_1e-16_ohm_m2": 34.0}, "ground_state": {"method": "r²SCAN", "program": "dft", "energy_above_hull_meV_per_atom": 101, "magnetic_order": "none"}, "notes_on_the_results": {"notes": ["The plasma frequency is 4.53 eV in the ab plane and 2.41 along c, with a root mean square of 3.95. On their own k-mesh, these sums have 0.63 states per eV and atom at the Fermi level.", "The resistivity times λ is 11.4 × 10⁻¹⁶ Ω m² in the ab plane and 34.0 along c, with a harmonic mean of 14.6."]}, "run_times": {"this_property": ["r²SCAN single point with band energies, 3 runs (4 atoms, 588 k-points): from 8 s (bands at 243 k-points) to 16 s (bands at 320 k-points) on 4 vCPUs, summing to 33 s.", "BoltzTraP2, band interpolation and Boltzmann transport, 2 runs (4 atoms, 5 bands): 5 s (105 irreducible k-points) and 5 s (243 irreducible k-points) on 4 vCPUs (Intel Xeon).", "Together these used 2.9 vCPU-minutes."]}}